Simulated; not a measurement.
{"formula": "TlVCl4", "space_group": "I4_1/amd", "property": "relaxed structure and formation energy", "method": {"name": "r²SCAN+U+rVV10 (U = 1 eV on V)", "program": "our DFT code", "known_error": "On oxides and halides with a U in our tests, it missed measured formation enthalpies by 0.03 eV per atom and volumes by 2% on average. Its competing phases and elements may have used any of our builds. Put on one zero, their energies agreed within 0.13 meV per atom in nine of ten, but about one magnetic run in fifty ended in another state."}, "notes": ["A learned potential took the relaxation's first steps, and DFT finished it. No distortion of lower symmetry was looked for, except any that an order of spins or orbitals brings, so the crystal may be unstable against one.", "The values with spin–orbit coupling rest on a further run, with no atom moved and the spins started along c. All the others leave it out. In our tests on six compounds, our DFT code and VASP differed by 0.01 eV per atom on average in the coupling's effect on the formation energy.", "The hull is built from a list of measured and predicted phases of these elements, in the same method. Most of those were relaxed by a learned potential and then loosely by DFT, which in a few left the potential's cell as it was.", "The energies of the metals with a U, and of O₂, F₂ and Cl₂, each have a shift that is fitted to measured formation enthalpies.", "The formation energy is relative to hcp Tl, V's fitted energy and Cl₂'s fitted energy.", "Our list of phases has no other structure of this formula, so none was compared.", "In our tests on five chlorides and bromides, the gap in r²SCAN with a U was up to 1.5 eV too narrow.", "r²SCAN+U+rVV10 can choose the wrong magnetic order, or give one to a crystal that really has none."], "caution": "Some of these results are doubtful; see the notes after them.", "values": {"formation_energy_eV_per_atom": -1.293, "energy_above_hull_meV_per_atom": 122, "band_gap_eV": 2.08, "gap_is_direct": false, "least_direct_gap_eV": 2.11, "density_g_per_cm3": 3.35, "volume_Å3_per_atom": 32.83, "magnetic_order": "antiferromagnetic", "kind_of_order_is_decided_in_this_method": false, "net_moment_μB_per_formula_unit": 0.0, "formation_energy_with_spin_orbit_eV_per_atom": -1.261, "band_gap_with_spin_orbit_eV": 2.0, "dimensions_of_bonding": 3, "is_polar": false, "nearest_neighbours_Å": {"V–Cl": 2.24, "Tl–Cl": 3.19}, "neighbours": {"Tl": "8 Cl (4 at 3.19 and 4 at 3.28 Å) [distorted TlCl₈ triangular dodecahedron]", "V": "4 Cl at 2.24 Å [VCl₄ tetrahedron, angles 105 to 112°]", "Cl": "1 V at 2.24 Å and 2 Tl at 3.19 and 3.28 Å"}, "lowest_mixture_of_other_formulas": [{"formula": "Tl3V2Cl9", "space_group": "P6_3/mmc", "share_of_atoms": 0.778, "formation_energy_eV_per_atom": -1.391, "structure_is_by_analogy": true}, {"formula": "VCl3", "space_group": "P-1", "share_of_atoms": 0.222, "formation_energy_eV_per_atom": -1.498, "structure_is_from": "the Materials Project"}], "energy_above_that_mixture_meV_per_atom": 122}, "structure": {"origin_choice": 2, "cell": {"a": 9.773, "c": 8.25}, "sites": [["Tl", "4a", 0, 0.75, 0.125], ["V", "4b", 0, 0.25, 0.375], ["Cl", "16h", 0, 0.0687, 0.2096]], "relaxed_in": "r²SCAN+U+rVV10 (U = 1 eV on V)", "before_relaxation": {"source": "a calculated one from the Alexandria database", "space_group": "I4_1/amd", "origin_choice": 2, "cell": {"a": 10.124, "c": 8.385}, "sites": [["Tl", "4a", 0, 0.75, 0.125], ["V", "4b", 0, 0.25, 0.375], ["Cl", "16h", 0, 0.076, 0.2104]]}}, "notes_on_the_results": {"notes": ["The lowest orders that were compared lie within 1 meV per magnetic atom of each other, so in this method the crystal would order only below about 10 K, if at all, unless other pairs of spins couple more strongly.", "Through its 8 Cl, Tl shares edges with 4 Tl and 2 V, and corners with 4 V. Through its 4 Cl, V shares edges with 2 Tl, and corners with 4 Tl.", "The magnetic order is undecided, since the lowest states are too close to rank with confidence.", "The gap depends on the order: in r²SCAN+U+rVV10 and on the same k-points, another state, with a net moment of 2.0 μB per formula unit, has a gap that is 0.25 eV narrower.", "Occupations of the d shells' natural orbitals, out of 1 for each spin, with U = 1 eV on V: V, majority 0.99 × 2, 0.24 × 2, 0.22 and minority 0.19 × 2, 0.17, 0.09 × 2.", "The electrons with a U may settle in several states, and this is the lowest that a search found in this cell.", "The band gap is indirect, from Γ to the zone-boundary point k = (1, 0, 0). The least direct gap lies at Γ. Here k is in the reciprocal axes of the conventional cell."]}, "run_times": {"relaxation_and_ground_state": ["The learned potential PET-OMat, first guess at the structure, which DFT may not use (12 atoms): 11 s on 4 vCPUs (AMD EPYC).", "Our DFT code, r²SCAN+U+rVV10 single point, 8 runs (12 atoms): from 7 s (3×3×3 k-mesh, light settings) to 21 s (3×3×3 k-mesh, spin-polarised, light settings) on 4 vCPUs (Intel Xeon), summing to 1.7 min.", "Our DFT code, r²SCAN+U+rVV10 single point, 3 runs (24 atoms, 16 k-points, spin-polarised, light settings): 8 to 15 s each on 16 vCPUs (Intel Xeon), summing to 35 s.", "Our DFT code, r²SCAN+U+rVV10 search for the lowest filling of the orbitals, 2 runs (12 atoms, 2×2×2 k-mesh, spin-polarised, light settings): 24 to 61 s each on 4 vCPUs (Intel Xeon).", "Our DFT code, r²SCAN+U+rVV10 relaxation, 3 runs (12 atoms, spin-polarised): from 12 s to 18 s (both of those: 5×5×5 k-mesh, 2 steps) on 16 vCPUs (Intel Xeon), summing to 45 s.", "Our DFT code, r²SCAN+U+rVV10 single point with band energies, 2 runs (12 atoms, 5×5×5 k-mesh, spin-polarised): 17 s (bands at 11 k-points) and 29 s (bands at 38 k-points) on 16 vCPUs (Intel Xeon).", "Our DFT code, r²SCAN+U+rVV10 single point with band energies (12 atoms, 3×3×3 k-mesh, bands at 9 k-points, spin-polarised): 26 s on 4 vCPUs (Intel Xeon).", "Our DFT code, r²SCAN+U+rVV10+SOC single point with band energies (12 atoms, 3×3×3 k-mesh, bands at 9 k-points): 20 s on 16 vCPUs (Intel Xeon).", "Together these used 54 vCPU-minutes."]}}